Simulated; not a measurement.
{"formula": "C8H14CoO12", "space_group": "P-1", "property": "magnetic ordering temperature, exchange couplings and magnons", "method": {"name": "r²SCAN+U+rVV10 (U = 2.3 eV on Co) fit to collinear orders' energies, with a classical Monte Carlo", "program": "The DFT code and UppASD 6.0.2", "known_error": "On oxides and fluorides with a U it was mostly too low, and came within a quarter of the measured ordering temperature for 7 of 9 in our first test but only 1 of 11 in a second, where it gave 0.1 to 2 times the measured one, and it was far too high for a ferromagnetic iodide."}, "notes": ["These values belong to the calculated collinear order, which may well not be the real one, and another order would have others.", "The couplings are from the energies of collinear orders, with the relaxed crystal held. 14 runs were made, in cells of up to 70 atoms. The k-meshes have 18 to 27 points.", "The model leaves out anisotropy, which can hold a collinear order against a small gain.", "The Curie–Weiss temperature is much rougher than an ordering temperature, and can have the wrong sign where couplings compete.", "A coupling's neighbours are the number of such pairs that an atom of its first site has, on average.", "With the same couplings, quantum spins S would have mean-field and Curie–Weiss temperatures (S + 1)/S times as large as these classical ones.", "With a U the couplings and magnons may still be too strong. Classical spins order too low, which can hide that in the temperature.", "The remaining notes are on the crystal's structure and ground state.", "In our tests on oxides, the gap in r²SCAN with a U missed measured ones by 0.5 eV on average, and was about as often too wide as too narrow.", "r²SCAN+U+rVV10 can choose the wrong magnetic order, or give one to a crystal that really has none."], "caution": "Some of these results are doubtful; see the notes after them.", "values": {"curie_temperature_K": null, "mean_field_temperature_K": null, "curie_weiss_temperature_K": -0.31, "model_keeps_the_order": false, "magnon_bandwidth_meV": null, "mean_spins_with_what_they_induce_μB": {"Co": 3.0}, "chief_couplings": [{"pair": "Co–Co", "distance_Å": 5.05, "neighbours": 2, "J_meV": -0.04}]}, "structure": {"cell": {"a": 5.053, "b": 7.164, "c": 9.045, "alpha": 107.29, "beta": 106.59, "gamma": 90.17}, "sites": [["Co", "1a", 0, 0, 0], ["H", "2i", 0.2069, 0.7484, 0.2969], ["H", "2i", 0.2127, 0.3475, 0.013], ["H", "2i", 0.2887, 0.3867, 0.5394], ["H", "2i", 0.3382, 0.7353, 0.0303], ["H", "2i", 0.3216, 0.3247, 0.1881], ["H", "2i", 0.3542, 0.9151, 0.5763], ["H", "2i", 0.5182, 0.9321, 0.1379], ["C", "2i", 0.0223, 0.8256, 0.654], ["C", "2i", 0.0774, 0.7252, 0.3683], ["C", "2i", 0.1596, 0.8221, 0.528], ["C", "2i", 0.1696, 0.4151, 0.7328], ["O", "2i", 0.1429, 0.9391, 0.7947], ["O", "2i", 0.2018, 0.486, 0.8799], ["O", "2i", 0.2031, 0.2786, 0.3808], ["O", "2i", 0.2536, 0.2526, 0.0732], ["O", "2i", 0.3369, 0.86, 0.1123], ["O", "2i", 0.3456, 0.465, 0.6671]], "relaxed_in": "r²SCAN+U+rVV10 (U = 2.3 eV on Co)", "starting_structure": "a measured one from the Crystallography Open Database"}, "ground_state": {"method": "r²SCAN+U+rVV10", "program": "dft", "energy_above_hull_meV_per_atom": 120, "magnetic_order": "ferromagnetic", "kind_of_order_is_decided_in_this_method": false}, "notes_on_the_results": {"notes": ["They are fitted to E = −Σ J e·e over pairs of unit vectors, so a positive J favours parallel spins. There are 5 couplings, out to 9.0 Å, which take in those of longer bonds. Of the couplings, 4 are too small to tell from none, and taken as none. The fit has no separate term for one bond within that reach, at 8.78 Å, so its coupling is either missing or taken in by others. The fit misses the energies by 0.00 meV per spin, where those energies span 0.08 meV per spin. One of the orders lies 0.08 meV per spin below the calculated order.", "All of one atom's couplings add up to: Co −0.08 meV.", "Cooled in UppASD, the model ends in a spiral or canted state, 0.08 meV per spin below this order. In that state the Co–Co pairs at 5.05 Å that are parallel in this order have a mean cosine of −1.00.", "In a classical Monte Carlo (UppASD) it is disordered even at a twenty-fifth of the 0.31 K of mean field, so no ordering temperature or magnons are given. Its couplings of over a twentieth of the strongest join the spins only into chains.", "The remaining notes are on the crystal's structure and ground state.", "Its volume ends 7% smaller than in the measured structure from which it began. The calculation leaves out thermal and zero-point expansion.", "The magnetic order is undecided, since the lowest states are too close to rank with confidence."]}, "run_times": {"this_property": ["r²SCAN+U+rVV10 single point, 14 runs (70 atoms, spin-polarised): from 14 s (18 k-points) to 30 s (24 k-points) on 16 vCPUs (AMD EPYC), summing to 4.6 min.", "UppASD, classical Heisenberg Monte Carlo temperature scan with the model's ground state (1 spin and 1 coupling per cell, supercells of some thousands of spins): 14 s on 16 vCPUs (AMD EPYC).", "Together these used 77 vCPU-minutes."]}}